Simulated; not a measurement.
{"series": "Core levels of the products of the adsorption of GaMe3 on Si(100)", "what_changes": "how the surface is ended", "about": "These values are gathered from the members' own records, and the series may have further members that aren't given here. A pair of members is compared in the methods that have both. The methods disagree on it if two put it in opposite orders, each by more than any stated margin, and it's otherwise too close to tell if one is within that margin. Signs are counted likewise. A percentage is null where the mean size is within the margin. Agreement between methods doesn't show that they're right.", "quantities": [{"quantity": "Ga 2p3/2 binding energy from the clean face's vacuum level, in eV", "methods_and_checks": ["Plane-wave PAW DFT in VASP 6.6.1, as the difference of total energies with and without a core hole, corrected on a surface for the hole's periodic images. Each functional takes the same structure, which r²SCAN+rVV10 in our DFT code relaxed, mostly from a learned potential's proposal. Each element's binding energies are tied to one measured line, so the functionals' agreement on their size shows little, and it's their changes between members that test them. The runs have a frozen core, and on our test molecules r²SCAN's 2p shifts of Al, Si, P and S were on average 6 to 7% larger than all-electron PySCF's, by up to 0.6 eV, and some metals' were off by as large a share or more. A small shift whose initial- and final-state parts nearly cancel can be off by a larger one. A member with unlike atoms of an element gives the sort that its note names. Unless the quantity names an element, that atom can be of another element from one member to the next, as the one that binds comes first. Outside metals each face has its own zero, its vacuum level, so a change of binding energy between faces includes that of their potentials, and spectra wouldn't show it as it stands. Members can differ in their site and coverage, and their own records have the known errors."], "members": [{"member": "bare Si(100), with buckled dimers (p(2×2))", "note": "2p3/2 of Ga in C2H6Ga, bonded to 2 C, and to Si of the surface; its sort is unchecked against measurements", "r²SCAN": 1122.12, "HSE06": 1122.14, "PBEsol": 1121.94}, {"member": "Si(100)-(2×1), with one Br on each dimer atom", "note": "2p3/2 of Ga in C2H6Ga, bonded to 2 C, and to Br of the surface; its sort is unchecked against measurements", "r²SCAN": 1123.01, "HSE06": 1123.06, "PBEsol": 1122.82}, {"member": "Si(100)-(2×1), with one Cl on each dimer atom", "note": "2p3/2 of Ga in C2H6Ga, bonded to 2 C, and to Cl of the surface; its sort is unchecked against measurements", "r²SCAN": 1123.19, "HSE06": 1123.25, "PBEsol": 1123.01}, {"member": "Si(100)-(2×1), with one F on each dimer atom", "note": "2p3/2 of Ga in C2H6Ga, bonded to 2 C, and to Si of the surface; its sort is unchecked against measurements", "r²SCAN": 1122.83, "HSE06": 1122.86, "PBEsol": 1122.68}, {"member": "Si(100)-(2×1), with one H on each dimer atom", "note": "2p3/2 of Ga in C2H6Ga, bonded to 2 C, and to Si of the surface; its sort is unchecked against measurements", "r²SCAN": 1121.98, "HSE06": 1121.98, "PBEsol": 1121.83}], "agreement": {"margin": 0.1, "all methods": {"on_each_member's_sign": {"agree": 5, "disagree": 0}, "on_each_pair's_order": {"agree": 10, "disagree": 0}}, "HSE06 against r²SCAN": {"on_each_member's_sign": {"agree": 5, "disagree": 0}, "on_each_pair's_order": {"agree": 10, "disagree": 0}, "mean_difference": 0.032, "mean_absolute_difference_as_percent_of_the_mean_size": 0.0, "mean_absolute_difference_in_changes_between_members_as_percent_of_their_mean_size": 4.5}, "PBEsol against r²SCAN": {"on_each_member's_sign": {"agree": 5, "disagree": 0}, "on_each_pair's_order": {"agree": 10, "disagree": 0}, "mean_difference": -0.17, "mean_absolute_difference_as_percent_of_the_mean_size": 0.0, "mean_absolute_difference_in_changes_between_members_as_percent_of_their_mean_size": 3.3}}}, {"quantity": "shift from free GaMe3's Ga bonded to 3 C, in eV", "methods_and_checks": ["Plane-wave PAW DFT in VASP 6.6.1, as the difference of total energies with and without a core hole, corrected on a surface for the hole's periodic images. Each functional takes the same structure, which r²SCAN+rVV10 in our DFT code relaxed, mostly from a learned potential's proposal. Each element's binding energies are tied to one measured line, so the functionals' agreement on their size shows little, and it's their changes between members that test them. The runs have a frozen core, and on our test molecules r²SCAN's 2p shifts of Al, Si, P and S were on average 6 to 7% larger than all-electron PySCF's, by up to 0.6 eV, and some metals' were off by as large a share or more. A small shift whose initial- and final-state parts nearly cancel can be off by a larger one. A member with unlike atoms of an element gives the sort that its note names. Unless the quantity names an element, that atom can be of another element from one member to the next, as the one that binds comes first. Outside metals each face has its own zero, its vacuum level, so a change of binding energy between faces includes that of their potentials, and spectra wouldn't show it as it stands. Members can differ in their site and coverage, and their own records have the known errors."], "members": [{"member": "bare Si(100), with buckled dimers (p(2×2))", "note": "2p3/2 of Ga in C2H6Ga, bonded to 2 C, and to Si of the surface; counted from free GaMe3's Ga bonded to 3 C; its sort is unchecked against measurements", "r²SCAN": -1.04, "HSE06": -1.02, "PBEsol": -1.14}, {"member": "Si(100)-(2×1), with one Br on each dimer atom", "note": "2p3/2 of Ga in C2H6Ga, bonded to 2 C, and to Br of the surface; counted from free GaMe3's Ga bonded to 3 C; its sort is unchecked against measurements", "r²SCAN": -0.15, "HSE06": -0.1, "PBEsol": -0.25}, {"member": "Si(100)-(2×1), with one Cl on each dimer atom", "note": "2p3/2 of Ga in C2H6Ga, bonded to 2 C, and to Cl of the surface; counted from free GaMe3's Ga bonded to 3 C; its sort is unchecked against measurements", "r²SCAN": 0.04, "HSE06": 0.09, "PBEsol": -0.07}, {"member": "Si(100)-(2×1), with one F on each dimer atom", "note": "2p3/2 of Ga in C2H6Ga, bonded to 2 C, and to Si of the surface; counted from free GaMe3's Ga bonded to 3 C; its sort is unchecked against measurements", "r²SCAN": -0.33, "HSE06": -0.3, "PBEsol": -0.39}, {"member": "Si(100)-(2×1), with one H on each dimer atom", "note": "2p3/2 of Ga in C2H6Ga, bonded to 2 C, and to Si of the surface; counted from free GaMe3's Ga bonded to 3 C; its sort is unchecked against measurements", "r²SCAN": -1.18, "HSE06": -1.18, "PBEsol": -1.24}], "agreement": {"margin": 0.1, "all methods": {"on_each_member's_sign": {"agree": 3, "disagree": 0, "too_close_to_tell": 2}, "on_each_pair's_order": {"agree": 9, "disagree": 0, "too_close_to_tell": 1}}, "HSE06 against r²SCAN": {"on_each_member's_sign": {"agree": 3, "disagree": 0, "too_close_to_tell": 2}, "on_each_pair's_order": {"agree": 10, "disagree": 0}, "mean_difference": 0.03, "mean_absolute_difference_as_percent_of_the_mean_size": 5.5, "mean_absolute_difference_in_changes_between_members_as_percent_of_their_mean_size": 3.9}, "PBEsol against r²SCAN": {"on_each_member's_sign": {"agree": 4, "disagree": 0, "too_close_to_tell": 1}, "on_each_pair's_order": {"agree": 9, "disagree": 0, "too_close_to_tell": 1}, "mean_difference": -0.086, "mean_absolute_difference_as_percent_of_the_mean_size": 15.7, "mean_absolute_difference_in_changes_between_members_as_percent_of_their_mean_size": 4.2}}}, {"quantity": "C 1s binding energy from the clean face's vacuum level, in eV", "methods_and_checks": ["Plane-wave PAW DFT in VASP 6.6.1, as the difference of total energies with and without a core hole, corrected on a surface for the hole's periodic images. Each functional takes the same structure, which r²SCAN+rVV10 in our DFT code relaxed, mostly from a learned potential's proposal. Each element's binding energies are tied to one measured line, so the functionals' agreement on their size shows little, and it's their changes between members that test them. The runs have a frozen core, and on our test molecules r²SCAN's 2p shifts of Al, Si, P and S were on average 6 to 7% larger than all-electron PySCF's, by up to 0.6 eV, and some metals' were off by as large a share or more. A small shift whose initial- and final-state parts nearly cancel can be off by a larger one. A member with unlike atoms of an element gives the sort that its note names. Unless the quantity names an element, that atom can be of another element from one member to the next, as the one that binds comes first. Outside metals each face has its own zero, its vacuum level, so a change of binding energy between faces includes that of their potentials, and spectra wouldn't show it as it stands. Members can differ in their site and coverage, and their own records have the known errors."], "members": [{"member": "bare Si(100), with buckled dimers (p(2×2))", "note": "1s of C in CH3, bonded to 3 H, and to Si of the surface; its sort is unchecked against measurements", "r²SCAN": 288.87, "HSE06": 288.85, "PBEsol": 288.87}, {"member": "Si(100)-(2×1), with one Br on each dimer atom", "note": "1s of C in CH3, bonded to 3 H, and to Si of the surface; its sort is unchecked against measurements", "r²SCAN": 288.97, "HSE06": 289.02, "PBEsol": 288.93}, {"member": "Si(100)-(2×1), with one Cl on each dimer atom", "note": "1s of C in CH3, bonded to 3 H, and to Si of the surface; its sort is unchecked against measurements", "r²SCAN": 289.32, "HSE06": 289.38, "PBEsol": 289.28}, {"member": "Si(100)-(2×1), with one F on each dimer atom", "note": "1s of C in CH3, bonded to 3 H, and to Si of the surface; its sort is unchecked against measurements", "r²SCAN": 289.64, "HSE06": 289.71, "PBEsol": 289.63}, {"member": "Si(100)-(2×1), with one H on each dimer atom", "note": "1s of C in CH3, bonded to 3 H, and to Si of the surface; its sort is unchecked against measurements", "r²SCAN": 289.09, "HSE06": 289.1, "PBEsol": 289.06}], "agreement": {"margin": 0.1, "all methods": {"on_each_member's_sign": {"agree": 5, "disagree": 0}, "on_each_pair's_order": {"agree": 8, "disagree": 0, "too_close_to_tell": 2}}, "HSE06 against r²SCAN": {"on_each_member's_sign": {"agree": 5, "disagree": 0}, "on_each_pair's_order": {"agree": 8, "disagree": 0, "too_close_to_tell": 2}, "mean_difference": 0.034, "mean_absolute_difference_as_percent_of_the_mean_size": 0.0, "mean_absolute_difference_in_changes_between_members_as_percent_of_their_mean_size": 12.2}, "PBEsol against r²SCAN": {"on_each_member's_sign": {"agree": 5, "disagree": 0}, "on_each_pair's_order": {"agree": 9, "disagree": 0, "too_close_to_tell": 1}, "mean_difference": -0.024, "mean_absolute_difference_as_percent_of_the_mean_size": 0.0, "mean_absolute_difference_in_changes_between_members_as_percent_of_their_mean_size": 5.8}}}, {"quantity": "shift from free GaMe3's C bonded to 3 H and Ga, in eV", "methods_and_checks": ["Plane-wave PAW DFT in VASP 6.6.1, as the difference of total energies with and without a core hole, corrected on a surface for the hole's periodic images. Each functional takes the same structure, which r²SCAN+rVV10 in our DFT code relaxed, mostly from a learned potential's proposal. Each element's binding energies are tied to one measured line, so the functionals' agreement on their size shows little, and it's their changes between members that test them. The runs have a frozen core, and on our test molecules r²SCAN's 2p shifts of Al, Si, P and S were on average 6 to 7% larger than all-electron PySCF's, by up to 0.6 eV, and some metals' were off by as large a share or more. A small shift whose initial- and final-state parts nearly cancel can be off by a larger one. A member with unlike atoms of an element gives the sort that its note names. Unless the quantity names an element, that atom can be of another element from one member to the next, as the one that binds comes first. Outside metals each face has its own zero, its vacuum level, so a change of binding energy between faces includes that of their potentials, and spectra wouldn't show it as it stands. Members can differ in their site and coverage, and their own records have the known errors."], "members": [{"member": "bare Si(100), with buckled dimers (p(2×2))", "note": "1s of C in CH3, bonded to 3 H, and to Si of the surface; counted from free GaMe3's C bonded to 3 H and Ga; its sort is unchecked against measurements", "r²SCAN": -0.71, "HSE06": -0.74, "PBEsol": -0.81}, {"member": "Si(100)-(2×1), with one Br on each dimer atom", "note": "1s of C in CH3, bonded to 3 H, and to Si of the surface; counted from free GaMe3's C bonded to 3 H and Ga; its sort is unchecked against measurements", "r²SCAN": -0.61, "HSE06": -0.58, "PBEsol": -0.75}, {"member": "Si(100)-(2×1), with one Cl on each dimer atom", "note": "1s of C in CH3, bonded to 3 H, and to Si of the surface; counted from free GaMe3's C bonded to 3 H and Ga; its sort is unchecked against measurements", "r²SCAN": -0.26, "HSE06": -0.22, "PBEsol": -0.39}, {"member": "Si(100)-(2×1), with one F on each dimer atom", "note": "1s of C in CH3, bonded to 3 H, and to Si of the surface; counted from free GaMe3's C bonded to 3 H and Ga; its sort is unchecked against measurements", "r²SCAN": 0.07, "HSE06": 0.11, "PBEsol": -0.05}, {"member": "Si(100)-(2×1), with one H on each dimer atom", "note": "1s of C in CH3, bonded to 3 H, and to Si of the surface; counted from free GaMe3's C bonded to 3 H and Ga; its sort is unchecked against measurements", "r²SCAN": -0.49, "HSE06": -0.49, "PBEsol": -0.61}], "agreement": {"margin": 0.1, "all methods": {"on_each_member's_sign": {"agree": 4, "disagree": 0, "too_close_to_tell": 1}, "on_each_pair's_order": {"agree": 8, "disagree": 0, "too_close_to_tell": 2}}, "HSE06 against r²SCAN": {"on_each_member's_sign": {"agree": 4, "disagree": 0, "too_close_to_tell": 1}, "on_each_pair's_order": {"agree": 8, "disagree": 0, "too_close_to_tell": 2}, "mean_difference": 0.016, "mean_absolute_difference_as_percent_of_the_mean_size": 6.5, "mean_absolute_difference_in_changes_between_members_as_percent_of_their_mean_size": 9.4}, "PBEsol against r²SCAN": {"on_each_member's_sign": {"agree": 4, "disagree": 0, "too_close_to_tell": 1}, "on_each_pair's_order": {"agree": 9, "disagree": 0, "too_close_to_tell": 1}, "mean_difference": -0.122, "mean_absolute_difference_as_percent_of_the_mean_size": 28.5, "mean_absolute_difference_in_changes_between_members_as_percent_of_their_mean_size": 4.7}}}, {"quantity": "shift from the substrate's own line, of a surface atom that the species has changed, in eV", "methods_and_checks": ["Plane-wave PAW DFT in VASP 6.6.1, as the difference of total energies with and without a core hole, corrected on a surface for the hole's periodic images. Each functional takes the same structure, which r²SCAN+rVV10 in our DFT code relaxed, mostly from a learned potential's proposal. Each element's binding energies are tied to one measured line, so the functionals' agreement on their size shows little, and it's their changes between members that test them. The runs have a frozen core, and on our test molecules r²SCAN's 2p shifts of Al, Si, P and S were on average 6 to 7% larger than all-electron PySCF's, by up to 0.6 eV, and some metals' were off by as large a share or more. A small shift whose initial- and final-state parts nearly cancel can be off by a larger one. A member with unlike atoms of an element gives the sort that its note names. Unless the quantity names an element, that atom can be of another element from one member to the next, as the one that binds comes first. Outside metals each face has its own zero, its vacuum level, so a change of binding energy between faces includes that of their potentials, and spectra wouldn't show it as it stands. Members can differ in their site and coverage, and their own records have the known errors."], "members": [{"member": "bare Si(100), with buckled dimers (p(2×2))", "note": "2p3/2 of surface Si bonded to 3 Si, and to C of the species; its sort is unchecked against measurements", "r²SCAN": 0.11, "HSE06": 0.11, "PBEsol": 0.1}, {"member": "Si(100)-(2×1), with one Br on each dimer atom", "note": "2p3/2 of surface Si bonded to 3 Si, and to C of the species; its sort is unchecked against measurements", "r²SCAN": 0.17, "HSE06": 0.17, "PBEsol": 0.14}, {"member": "Si(100)-(2×1), with one Cl on each dimer atom", "note": "2p3/2 of surface Si bonded to 3 Si, and to C of the species; its sort is unchecked against measurements", "r²SCAN": 0.18, "HSE06": 0.17, "PBEsol": 0.14}, {"member": "Si(100)-(2×1), with one F on each dimer atom", "note": "2p3/2 of surface Si bonded to 2 Si, and to C and Ga of the species; its sort is unchecked against measurements", "r²SCAN": -0.36, "HSE06": -0.41, "PBEsol": -0.34}, {"member": "Si(100)-(2×1), with one H on each dimer atom", "note": "2p3/2 of surface Si bonded to H and 2 Si, and to C of the species; its sort is unchecked against measurements", "r²SCAN": 0.55, "HSE06": 0.53, "PBEsol": 0.44}], "agreement": {"margin": 0.1, "all methods": {"on_each_member's_sign": {"agree": 4, "disagree": 0, "too_close_to_tell": 1}, "on_each_pair's_order": {"agree": 7, "disagree": 0, "too_close_to_tell": 3}}, "HSE06 against r²SCAN": {"on_each_member's_sign": {"agree": 5, "disagree": 0}, "on_each_pair's_order": {"agree": 7, "disagree": 0, "too_close_to_tell": 3}, "mean_difference": -0.016, "mean_absolute_difference_as_percent_of_the_mean_size": 5.8, "mean_absolute_difference_in_changes_between_members_as_percent_of_their_mean_size": 6.3}, "PBEsol against r²SCAN": {"on_each_member's_sign": {"agree": 4, "disagree": 0, "too_close_to_tell": 1}, "on_each_pair's_order": {"agree": 7, "disagree": 0, "too_close_to_tell": 3}, "mean_difference": -0.034, "mean_absolute_difference_as_percent_of_the_mean_size": 15.3, "mean_absolute_difference_in_changes_between_members_as_percent_of_their_mean_size": 15.3}}}]}